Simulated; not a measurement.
{"formula": "Mn", "space_group": "P6_3/mmc", "property": "relaxed structure and formation energy", "method": {"name": "r²SCAN", "program": "dft", "known_error": "On elements in our tests, it missed measured volumes by 1.5% on average. Its competing phases and elements may have used any of our builds. Put on one zero, their energies agreed within 0.13 meV per atom in nine of ten, but about one magnetic run in fifty ended in another state."}, "notes": ["A learned potential took the relaxation's first steps, and DFT finished it. No distortion of lower symmetry was looked for, except any that an order of spins or orbitals brings, so the crystal may be unstable against one.", "The hull is built from a list of measured and predicted phases of these elements, in the same method. Most of those were relaxed by a learned potential and then loosely by DFT, which in a few left the potential's cell as it was.", "In our tests the cohesive energies of 22 transition metals missed by 0.4 eV per atom on average, and a compound carries its elements' errors in proportion.", "The states at the Fermi level are averaged over about 0.1 eV.", "A label such as Mn1 counts that element's sites, in the structure's order.", "r²SCAN can give a metal moments that are too large, or that the real one lacks, and can choose the wrong order.", "r²SCAN's large moments on Mn made several metals' volumes over 5% too large in our tests."], "structure": {"cell": {"a": 4.91, "c": 7.75}, "sites": [["Mn", "2a", 0, 0, 0], ["Mn", "4f", "1/3", "2/3", 0.0684], ["Mn", "6h", 0.8277, 0.6554, 0.25]], "relaxed_in": "r²SCAN", "before_relaxation": {"source": "a calculated one from the Alexandria database", "space_group": "P6_3/mmc", "cell": {"a": 4.55, "c": 7.391}, "sites": [["Mn", "2a", 0, 0, 0], ["Mn", "4f", "1/3", "2/3", 0.0699], ["Mn", "6h", 0.8251, 0.6502, 0.25]]}}, "values": {"formation_energy_eV_per_atom": 0.135, "energy_above_hull_meV_per_atom": 135, "cohesive_energy_eV_per_atom": 3.09, "band_gap_eV": 0.0, "states_at_fermi_level_per_eV_per_atom": 0.78, "unenhanced_sommerfeld_coefficient_mJ_per_K2_per_mol_of_atoms": 1.84, "density_g_per_cm3": 6.77, "volume_Å3_per_atom": 13.48, "magnetic_order": "ferrimagnetic", "kind_of_order_is_decided_in_this_method": true, "net_moment_μB_per_formula_unit": 0.46, "dimensions_of_bonding": 3, "is_polar": false, "nearest_neighbours_Å": {"Mn–Mn": 2.37}, "neighbours": {"Mn1": "12 Mn (6 at 2.43 and 6 at 2.88 Å) [icosahedron]", "Mn2": "16 Mn at 2.81 to 3.03 Å", "Mn3": "12 Mn at 2.37 to 2.83 Å [icosahedron]"}}, "measured": ["Measured on Mn (α, I-43m): Sommerfeld coefficient 13.8 mJ/(K²·mol of atoms).", "Measured on Mn (cubic): Sommerfeld coefficient 14 mJ/(K²·mol of atoms).", "Measured on Mn (P4132): band gap 0 eV (a metal, no gap).", "Measured on Mn (β, P4132): band gap 0 eV (metallic, no gap).", "Measured on Mn (I-43m): cohesive energy 285 kJ/mol (sublimation enthalpy).", "Measured on Mn (I-43m): cohesive energy 67 kcal/mol (300 K).", "Measured on Mn (I-43m): cohesive energy 2.92 eV per atom (heat of sublimation).", "Measured on Mn (α, A12, I-43m): density 7.43 g/cm³ (293 K).", "Measured on Mn (α, I-43m): density 7.4 g/cm³ (298 K).", "Measured on Mn (cubic allotrope): density 7.26 g/cm³.", "Measured on Mn (β, P4332): formation enthalpy 2 kJ/mol (298 K).", "Measured on Mn (I-43m): volume 12.20 Å³/atom (diffraction).", "Measured on Mn (I-43m): volume 12.21 Å³/atom (298 K, diffraction)."], "notes_on_the_results": {"notes": ["The formation energy is relative to antiferromagnetic δ-Mn (lower in r²SCAN than its usual form).", "Another structure of this formula, in space group Im-3m, lies 135 meV per atom below the crystal. That structure has a formation energy of 0.000 eV per atom and 15.0 Å³ per atom, and is listed with 1 atom in its primitive cell. On its own mesh of k-points, that structure's gap is zero in r²SCAN."]}, "run_times": {"relaxation_and_ground_state": ["The learned potential PET-OMat, first guess at the structure, which DFT may not use (12 atoms): 4 s on 4 vCPUs (AMD EPYC).", "r²SCAN single point, 2 runs (12 atoms, spin-polarised): 4.2 min (75 k-points) and 6.0 min (320 k-points, light settings) on 4 vCPUs (Intel Xeon).", "r²SCAN relaxation, 3 runs (12 atoms, 320 k-points, spin-polarised): from 10 s (2 steps) to 33 s (8 steps) on 16 vCPUs, summing to 58 s.", "r²SCAN single point, 13 runs (12 atoms, spin-polarised, light settings): from 14 s (245 k-points) to 67 s (320 k-points) on 4 vCPUs (Intel Xeon), summing to 5.5 min.", "r²SCAN single point, 3 runs (12 atoms, spin-polarised): from 10 s (245 k-points, light settings) to 73 s (480 k-points) on 16 vCPUs, summing to 1.7 min.", "r²SCAN single point with band energies (12 atoms, 700 k-points, bands at 138 k-points, spin-polarised): 22 s on 16 vCPUs (Intel Xeon).", "Together these used 1.9 vCPU-hours."]}}